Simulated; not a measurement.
{"material": "amorphous B₀.₇Si₀.₃O₁.₆₅ on GaN", "family": "amorphous insulators on GaN and silicon carbide", "design": {"channel": "GaN", "host": "B", "guest": "Si", "share": 0.3, "nitrogen": 0}, "what": "one periodic stack of amorphous B₀.₇Si₀.₃O₁.₆₅ and GaN(0001), with two interfaces", "formula": "Ga120B34H18N120O90Si15", "method": "Quenched from the melt with the learned potential PET-MAD, and partly relaxed in r²SCAN with the channel's inner planes held. The barriers use this stack's line-up, HSE06 edges for the channel, and dielectric-dependent PBE0 edges for the vibrating glass. The channel is two mirrored halves, whose backs are capped with hydrogen and face each other across a gap.", "check_against_measurements": {"summary": "Barriers for holes were compared with 18 photoemission values from three groups, mostly of simple oxides on GaN. A change of insulator within one group's values was 0.63 eV off, against 1.03 eV for predicting no change, but among the metal oxides alone it was hardly better than predicting no change. Barriers for electrons failed the same check (1.6 eV off, no better than no change), and oxynitrides, the interface's own dipole and the other properties are unchecked.", "properties": {"barrier for holes": {"bar": "missed, with an error in a change of 0.63 eV, where 0.5 was allowed and predicting no change gives 1.03", "least_change_taken_as_resolved": "0.65 eV"}}, "failed": {"barrier for electrons": "an error in a change of 1.63 eV, against a bar of 0.50 and 1.60 for predicting no change"}}, "known_limit": "Against 12 measured cases on GaN and SiC, ten of this method's conduction edges were within about 0.8 eV, as often high as low. MgO's was about 3 eV too low, and that of an oxide of Al and Ti 1.5 eV too high. So a change in the barrier for electrons between insulators was no better than predicting none.", "caveats": ["By our own rule, a cell is partly crystallised if its cations' strongest Bragg peak is over half a perfect crystal's. Glassy ones have 0.15 to 0.4 of it, and some lie between.", "The hybrid's gaps of these glasses can miss those of real films by about 2 eV either way. Silica's is 9.9 eV against a measured 8.9 (Afanas'ev and Stesmans, 2000), and MgO's barriers on GaN are 2.3 eV for holes and 0.1 for electrons, against a measured 1.2 and 2.8 (Supardan and colleagues, 2019)."], "quench_ps": 13.8, "partly_crystallised": false, "strongest_bragg_peak_of_the_cations": 0.19, "barriers_ev": {"electrons": 4.1, "holes": 2.954}, "r2scan_gap_at_one_k_point_ev": 2.426, "largest_force_left_ev_angstrom": 0.039, "structure_from_learned_potential": {"lattice_angstrom": [[9.567, 5.524, 0.0], [-9.567, 5.524, 0.0], [0.0, 0.0, 46.448]], "sites_fractional": [["Ga", 0.996, 0.5008, 0.605], ["Ga", 0.1705, 0.8363, 0.6031], ["Ga", 1.0, 0.0059, 0.6019], ["Ga", 0.1761, 0.333, 0.6061], ["Ga", 0.3389, 0.6689, 0.6053], ["Ga", 0.3399, 0.17, 0.6043], ["Ga", 0.5013, 0.5107, 0.6018], ["Ga", 0.673, 0.8331, 0.6062], ["Ga", 0.5051, 0.0017, 0.6017], ["Ga", 0.6673, 0.3371, 0.6019], ["Ga", 0.8306, 0.6695, 0.6045], ["Ga", 0.8321, 0.1627, 0.6021], ["N", 0.1671, 0.6674, 0.592], ["N", 0.3356, 0.9996, 0.5904], ["N", 0.1736, 0.1681, 0.5899], ["N", 0.3289, 0.5026, 0.5892], ["N", 0.5054, 0.834, 0.5905], ["N", 0.5017, 0.3409, 0.5899], ["N", 0.6692, 0.6708, 0.5885], ["N", 0.831, 0.9985, 0.5883], ["N", 0.6662, 0.171, 0.589], ["N", 0.8326, 0.5035, 0.5895], ["N", 0.0034, 0.8355, 0.5913], ["N", 0.0041, 0.334, 0.593], ["Ga", 0.1671, 0.6664, 0.5489], ["Ga", 0.3334, 0.0001, 0.5479], ["Ga", 0.1681, 0.1676, 0.5482], ["Ga", 0.3321, 0.5002, 0.548], ["Ga", 0.5013, 0.8322, 0.5486], ["Ga", 0.5001, 0.3347, 0.548], ["Ga", 0.6672, 0.6678, 0.5477], ["Ga", 0.8317, 0.9986, 0.5475], ["Ga", 0.6666, 0.1673, 0.5473], ["Ga", 0.8332, 0.501, 0.548], ["Ga", 0.9999, 0.8331, 0.5485], ["Ga", 0.0017, 0.3338, 0.5493], ["N", 0.0, 0.5, 0.5344], ["N", 0.1667, 0.8333, 0.5344], ["N", 0.0, 0.0, 0.5344], ["N", 0.1667, 0.3333, 0.5344], ["N", 0.3333, 0.6667, 0.5344], ["N", 0.3333, 0.1667, 0.5344], ["N", 0.5, 0.5, 0.5344], ["N", 0.6667, 0.8333, 0.5344], ["N", 0.5, 0.0, 0.5344], ["N", 0.6667, 0.3333, 0.5344], ["N", 0.8333, 0.6667, 0.5344], ["N", 0.8333, 0.1667, 0.5344], ["Ga", 0.0, 0.5, 0.4922], ["Ga", 0.1667, 0.8333, 0.4922], ["Ga", 0.0, 0.0, 0.4922], ["Ga", 0.1667, 0.3333, 0.4922], ["Ga", 0.3333, 0.6667, 0.4922], ["Ga", 0.3333, 0.1667, 0.4922], ["Ga", 0.5, 0.5, 0.4922], ["Ga", 0.6667, 0.8333, 0.4922], ["Ga", 0.5, 0.0, 0.4922], ["Ga", 0.6667, 0.3333, 0.4922], ["Ga", 0.8333, 0.6667, 0.4922], ["Ga", 0.8333, 0.1667, 0.4922], ["N", 0.1667, 0.6667, 0.4785], ["N", 0.3333, 1.0, 0.4785], ["N", 0.1667, 0.1667, 0.4785], ["N", 0.3333, 0.5, 0.4785], ["N", 0.5, 0.8333, 0.4785], ["N", 0.5, 0.3333, 0.4785], ["N", 0.6667, 0.6667, 0.4785], ["N", 0.8333, 1.0, 0.4785], ["N", 0.6667, 0.1667, 0.4785], ["N", 0.8333, 0.5, 0.4785], ["N", 0.0, 0.8333, 0.4785], ["N", 1.0, 0.3333, 0.4785], ["Ga", 0.1667, 0.6667, 0.4363], ["Ga", 0.3333, 1.0, 0.4363], ["Ga", 0.1667, 0.1667, 0.4363], ["Ga", 0.3333, 0.5, 0.4363], ["Ga", 0.5, 0.8333, 0.4363], ["Ga", 0.5, 0.3333, 0.4363], ["Ga", 0.6667, 0.6667, 0.4363], ["Ga", 0.8333, 1.0, 0.4363], ["Ga", 0.6667, 0.1667, 0.4363], ["Ga", 0.8333, 0.5, 0.4363], ["Ga", 0.0, 0.8333, 0.4363], ["Ga", 1.0, 0.3333, 0.4363], ["N", 0.0, 0.5, 0.4225], ["N", 0.1667, 0.8333, 0.4225], ["N", 0.0, 0.0, 0.4225], ["N", 0.1667, 0.3333, 0.4225], ["N", 0.3333, 0.6667, 0.4225], ["N", 0.3333, 0.1667, 0.4225], ["N", 0.5, 0.5, 0.4225], ["N", 0.6667, 0.8333, 0.4225], ["N", 0.5, 0.0, 0.4225], ["N", 0.6667, 0.3333, 0.4225], ["N", 0.8333, 0.6667, 0.4225], ["N", 0.8333, 0.1667, 0.4225], ["Ga", 0.0, 0.5, 0.3804], ["Ga", 0.1667, 0.8333, 0.3804], ["Ga", 0.0, 0.0, 0.3804], ["Ga", 0.1667, 0.3333, 0.3804], ["Ga", 0.3333, 0.6667, 0.3804], ["Ga", 0.3333, 0.1667, 0.3804], ["Ga", 0.5, 0.5, 0.3804], ["Ga", 0.6667, 0.8333, 0.3804], ["Ga", 0.5, 0.0, 0.3804], ["Ga", 0.6667, 0.3333, 0.3804], ["Ga", 0.8333, 0.6667, 0.3804], ["Ga", 0.8333, 0.1667, 0.3804], ["N", 0.1667, 0.6667, 0.3666], ["N", 0.3333, 1.0, 0.3666], ["N", 0.1667, 0.1667, 0.3666], ["N", 0.3333, 0.5, 0.3666], ["N", 0.5, 0.8333, 0.3666], ["N", 0.5, 0.3333, 0.3666], ["N", 0.6667, 0.6667, 0.3666], ["N", 0.8333, 1.0, 0.3666], ["N", 0.6667, 0.1667, 0.3666], ["N", 0.8333, 0.5, 0.3666], ["N", 0.0, 0.8333, 0.3666], ["N", 1.0, 0.3333, 0.3666], ["H", 0.3333, 1.0, 0.3447], ["H", 0.1667, 0.1667, 0.3447], ["H", 0.3333, 0.5, 0.3447], ["H", 0.5, 0.8333, 0.3447], ["H", 0.6667, 0.6667, 0.3447], ["H", 0.6667, 0.1667, 0.3447], ["H", 0.8333, 0.5, 0.3447], ["H", 0.0, 0.8333, 0.3447], ["H", 1.0, 0.3333, 0.3447], ["Ga", 0.0003, 0.501, 0.9997], ["Ga", 0.1651, 0.8412, 0.0007], ["Ga", 0.9943, 0.0025, 0.9993], ["Ga", 0.1691, 0.3381, 0.0008], ["Ga", 0.3318, 0.6704, 0.0038], ["Ga", 0.3328, 0.1687, 0.0026], ["Ga", 0.4997, 0.4953, 0.0005], ["Ga", 0.659, 0.831, 0.9991], ["Ga", 0.4963, 0.9989, 0.0016], ["Ga", 0.6625, 0.3278, 0.9976], ["Ga", 0.8288, 0.6667, 0.9996], ["Ga", 0.8348, 0.1638, 0.9984], ["N", 0.1636, 0.6725, 0.0138], ["N", 0.3307, 0.0005, 0.0153], ["N", 0.1637, 0.1707, 0.0138], ["N", 0.3334, 0.5023, 0.0141], ["N", 0.4973, 0.8331, 0.0158], ["N", 0.5022, 0.3307, 0.015], ["N", 0.6616, 0.6656, 0.0135], ["N", 0.8258, 0.9949, 0.0139], ["N", 0.6684, 0.1649, 0.0128], ["N", 0.8312, 0.4978, 0.0119], ["N", 0.996, 0.8353, 0.0132], ["N", 0.0015, 0.3354, 0.0134], ["Ga", 0.1657, 0.6677, 0.0562], ["Ga", 0.3331, 0.9996, 0.0566], ["Ga", 0.1658, 0.167, 0.056], ["Ga", 0.3337, 0.4997, 0.0563], ["Ga", 0.5009, 0.8339, 0.0568], ["Ga", 0.5013, 0.333, 0.0563], ["Ga", 0.6659, 0.6671, 0.0555], ["Ga", 0.8319, 0.9992, 0.0555], ["Ga", 0.6676, 0.167, 0.0551], ["Ga", 0.8324, 0.4992, 0.0549], ["Ga", 0.9991, 0.8337, 0.0555], ["Ga", 0.9999, 0.3332, 0.0556], ["N", 0.0, 0.5, 0.0697], ["N", 0.1667, 0.8333, 0.0697], ["N", 0.0, 0.0, 0.0697], ["N", 0.1667, 0.3333, 0.0697], ["N", 0.3333, 0.6667, 0.0697], ["N", 0.3333, 0.1667, 0.0697], ["N", 0.5, 0.5, 0.0697], ["N", 0.6667, 0.8333, 0.0697], ["N", 0.5, 0.0, 0.0697], ["N", 0.6667, 0.3333, 0.0697], ["N", 0.8333, 0.6667, 0.0697], ["N", 0.8333, 0.1667, 0.0697], ["Ga", 0.0, 0.5, 0.1118], ["Ga", 0.1667, 0.8333, 0.1118], ["Ga", 0.0, 0.0, 0.1118], ["Ga", 0.1667, 0.3333, 0.1118], ["Ga", 0.3333, 0.6667, 0.1118], ["Ga", 0.3333, 0.1667, 0.1118], ["Ga", 0.5, 0.5, 0.1118], ["Ga", 0.6667, 0.8333, 0.1118], ["Ga", 0.5, 0.0, 0.1118], ["Ga", 0.6667, 0.3333, 0.1118], ["Ga", 0.8333, 0.6667, 0.1118], ["Ga", 0.8333, 0.1667, 0.1118], ["N", 0.1667, 0.6667, 0.1256], ["N", 0.3333, 1.0, 0.1256], ["N", 0.1667, 0.1667, 0.1256], ["N", 0.3333, 0.5, 0.1256], ["N", 0.5, 0.8333, 0.1256], ["N", 0.5, 0.3333, 0.1256], ["N", 0.6667, 0.6667, 0.1256], ["N", 0.8333, 1.0, 0.1256], ["N", 0.6667, 0.1667, 0.1256], ["N", 0.8333, 0.5, 0.1256], ["N", 0.0, 0.8333, 0.1256], ["N", 1.0, 0.3333, 0.1256], ["Ga", 0.1667, 0.6667, 0.1677], ["Ga", 0.3333, 1.0, 0.1677], ["Ga", 0.1667, 0.1667, 0.1677], ["Ga", 0.3333, 0.5, 0.1677], ["Ga", 0.5, 0.8333, 0.1677], ["Ga", 0.5, 0.3333, 0.1677], ["Ga", 0.6667, 0.6667, 0.1677], ["Ga", 0.8333, 1.0, 0.1677], ["Ga", 0.6667, 0.1667, 0.1677], ["Ga", 0.8333, 0.5, 0.1677], ["Ga", 0.0, 0.8333, 0.1677], ["Ga", 1.0, 0.3333, 0.1677], ["N", 0.0, 0.5, 0.1815], ["N", 0.1667, 0.8333, 0.1815], ["N", 0.0, 0.0, 0.1815], ["N", 0.1667, 0.3333, 0.1815], ["N", 0.3333, 0.6667, 0.1815], ["N", 0.3333, 0.1667, 0.1815], ["N", 0.5, 0.5, 0.1815], ["N", 0.6667, 0.8333, 0.1815], ["N", 0.5, 0.0, 0.1815], ["N", 0.6667, 0.3333, 0.1815], ["N", 0.8333, 0.6667, 0.1815], ["N", 0.8333, 0.1667, 0.1815], ["Ga", 0.0, 0.5, 0.2237], ["Ga", 0.1667, 0.8333, 0.2237], ["Ga", 0.0, 0.0, 0.2237], ["Ga", 0.1667, 0.3333, 0.2237], ["Ga", 0.3333, 0.6667, 0.2237], ["Ga", 0.3333, 0.1667, 0.2237], ["Ga", 0.5, 0.5, 0.2237], ["Ga", 0.6667, 0.8333, 0.2237], ["Ga", 0.5, 0.0, 0.2237], ["Ga", 0.6667, 0.3333, 0.2237], ["Ga", 0.8333, 0.6667, 0.2237], ["Ga", 0.8333, 0.1667, 0.2237], ["N", 0.1667, 0.6667, 0.2374], ["N", 0.3333, 1.0, 0.2374], ["N", 0.1667, 0.1667, 0.2374], ["N", 0.3333, 0.5, 0.2374], ["N", 0.5, 0.8333, 0.2374], ["N", 0.5, 0.3333, 0.2374], ["N", 0.6667, 0.6667, 0.2374], ["N", 0.8333, 1.0, 0.2374], ["N", 0.6667, 0.1667, 0.2374], ["N", 0.8333, 0.5, 0.2374], ["N", 0.0, 0.8333, 0.2374], ["N", 1.0, 0.3333, 0.2374], ["H", 0.3333, 1.0, 0.2594], ["H", 0.1667, 0.1667, 0.2594], ["H", 0.3333, 0.5, 0.2594], ["H", 0.5, 0.8333, 0.2594], ["H", 0.6667, 0.6667, 0.2594], ["H", 0.6667, 0.1667, 0.2594], ["H", 0.8333, 0.5, 0.2594], ["H", 0.0, 0.8333, 0.2594], ["H", 1.0, 0.3333, 0.2594], ["O", 0.314, 0.9942, 0.8315], ["Si", 0.4855, 0.3315, 0.7395], ["O", 0.9343, 0.6146, 0.8299], ["O", 0.4474, 0.9472, 0.9642], ["O", 0.6386, 0.1347, 0.9242], ["O", 0.264, 0.8693, 0.6511], ["O", 0.9658, 0.4181, 0.8225], ["B", 0.2305, 0.9609, 0.6642], ["O", 0.8197, 0.7499, 0.8271], ["O", 0.5266, 0.0505, 0.7297], ["Si", 0.187, 0.5353, 0.9465], ["B", 0.6799, 0.1214, 0.8977], ["B", 0.5968, 0.2261, 0.9346], ["O", 0.1569, 0.4589, 0.8645], ["O", 0.5955, 0.4764, 0.7243], ["O", 0.8075, 0.6838, 0.6427], ["B", 0.1177, 0.7604, 0.7719], ["O", 0.6498, 0.2959, 0.9592], ["O", 0.9604, 0.7146, 0.9252], ["O", 0.0537, 0.2139, 0.8723], ["Si", 0.3398, 0.4684, 0.8184], ["B", 0.5209, 0.2937, 0.6524], ["B", 0.861, 0.3577, 0.7485], ["B", 0.8078, 0.2005, 0.6925], ["O", 0.9527, 0.5191, 0.6422], ["O", 0.8048, 0.0762, 0.7628], ["O", 0.703, 0.0132, 0.8925], ["B", 0.3124, 0.4113, 0.7614], ["O", 0.2297, 0.036, 0.919], ["B", 0.5697, 0.499, 0.8445], ["O", 0.6697, 0.3459, 0.6456], ["O", 0.7482, 0.2639, 0.7318], ["O", 0.4208, 0.8669, 0.8126], ["O", 0.1453, 0.9874, 0.6473], ["O", 0.691, 0.8203, 0.6452], ["O", 0.9984, 0.7689, 0.7712], ["Si", 0.3196, 0.8222, 0.8965], ["B", 0.9858, 0.2146, 0.8973], ["Si", 0.8011, 0.0186, 0.7306], ["O", 0.376, 0.621, 0.8298], ["B", 0.7281, 0.7297, 0.6568], ["Si", 0.3931, 0.8397, 0.6608], ["B", 0.8229, 0.6607, 0.9342], ["O", 0.4458, 0.8254, 0.9152], ["O", 0.7236, 0.6059, 0.9129], ["O", 0.2135, 0.8425, 0.7921], ["O", 0.6674, 0.0999, 0.6835], ["B", 0.1086, 0.5695, 0.7352], ["O", 0.6658, 0.7863, 0.8923], ["B", 0.0138, 0.9934, 0.7132], ["B", 0.6084, 0.1824, 0.7395], ["O", 0.1949, 0.7824, 0.9192], ["B", 0.8752, 0.7286, 0.7571], ["O", 0.5627, 0.8583, 0.856], ["O", 0.298, 0.1314, 0.9648], ["O", 0.8772, 0.1499, 0.708], ["O", 0.4792, 0.3662, 0.6686], ["O", 0.7761, 0.1332, 0.6392], ["B", 0.3446, 0.0375, 0.8593], ["Si", 0.3791, 0.4363, 0.6603], ["B", 0.0362, 0.0063, 0.6576], ["O", 0.145, 0.0625, 0.7247], ["O", 0.9786, 0.4519, 0.7348], ["O", 0.2572, 0.6952, 0.8736], ["O", 0.7704, 0.7362, 0.7714], ["O", 0.31, 0.3034, 0.9135], ["B", 0.9174, 0.3284, 0.8], ["O", 0.4608, 0.4233, 0.9644], ["B", 0.0925, 0.7877, 0.9335], ["O", 0.9869, 0.1352, 0.919], ["O", 0.3415, 0.1524, 0.8699], ["O", 0.2392, 0.3266, 0.6429], ["Si", 0.8285, 0.4324, 0.6642], ["O", 0.641, 0.9175, 0.721], ["B", 0.8497, 0.3283, 0.8804], ["O", 0.1425, 0.8798, 0.9586], ["O", 0.2202, 0.3325, 0.8353], ["Si", 0.7318, 0.5912, 0.7064], ["B", 0.2669, 0.0988, 0.7105], ["B", 0.8731, 0.0894, 0.7882], ["O", 0.2242, 0.4103, 0.9555], ["O", 0.4345, 0.1743, 0.6383], ["O", 0.7138, 0.2257, 0.8769], ["O", 0.5027, 0.2417, 0.9178], ["O", 0.6072, 0.8252, 0.9608], ["O", 0.438, 0.8675, 0.6938], ["B", 0.9308, 0.4956, 0.8398], ["B", 0.3151, 0.8976, 0.8124], ["O", 0.4871, 0.5553, 0.6389], ["Si", 0.4928, 0.7834, 0.8259], ["O", 0.6978, 0.5103, 0.8408], ["O", 0.0505, 0.5188, 0.9613], ["O", 0.2731, 0.0085, 0.6909], ["O", 0.976, 0.0481, 0.6387], ["B", 0.1999, 0.5614, 0.8835], ["O", 0.2828, 0.4604, 0.7857], ["O", 0.8551, 0.6791, 0.7297], ["O", 0.1921, 0.5357, 0.9126], ["O", 0.8865, 0.1732, 0.961], ["O", 0.3279, 0.6754, 0.9613], ["O", 0.928, 0.2998, 0.8993], ["O", 0.2538, 0.4089, 0.7356], ["O", 0.3782, 0.9655, 0.8793], ["O", 0.9347, 0.2147, 0.8023], ["O", 0.7882, 0.6564, 0.9618], ["B", 0.6413, 0.8843, 0.8803], ["O", 0.869, 0.3267, 0.6798], ["O", 0.9886, 0.9662, 0.6848], ["O", 0.6971, 0.6878, 0.6858], ["O", 0.9032, 0.9533, 0.7314], ["O", 0.5285, 0.9756, 0.6431], ["O", 0.4829, 0.461, 0.8214], ["O", 0.9877, 0.0221, 0.9607], ["O", 0.3826, 0.2206, 0.7157], ["B", 0.2242, 0.0224, 0.9482], ["Si", 0.7712, 0.8138, 0.8011], ["B", 0.264, 0.4922, 0.7127], ["O", 0.4627, 0.5699, 0.9207], ["B", 0.8177, 0.627, 0.8326], ["B", 0.6622, 0.0691, 0.6546], ["Si", 0.5983, 0.6226, 0.8994], ["O", 0.5546, 0.2494, 0.7551], ["O", 0.3486, 0.698, 0.6446], ["B", 0.1407, 0.3315, 0.8576], ["Si", 0.3703, 0.4231, 0.938], ["O", 0.9001, 0.4567, 0.8679], ["O", 0.4018, 0.361, 0.7641], ["O", 0.6151, 0.7911, 0.8053], ["Si", 0.4727, 0.8301, 0.9495], ["O", 0.8787, 0.9812, 0.8007], ["O", 0.1456, 0.681, 0.753], ["O", 0.533, 0.5276, 0.8706], ["O", 0.335, 0.4909, 0.6887], ["B", 0.5471, 0.9585, 0.712], ["O", 0.2042, 0.5746, 0.7153], ["B", 0.9487, 0.1088, 0.9476], ["O", 0.7973, 0.5112, 0.689], ["O", 0.8503, 0.3498, 0.7776], ["Si", 0.3492, 0.1843, 0.9046]]}, "structure_after_r2scan": {"lattice_angstrom": [[9.567, 5.524, 0.0], [-9.567, 5.524, 0.0], [0.0, 0.0, 46.448]], "sites_fractional": [["Ga", 0.9972, 0.5006, 0.6052], ["Ga", 0.1685, 0.837, 0.6032], ["Ga", 0.0011, 0.004, 0.6024], ["Ga", 0.179, 0.333, 0.6061], ["Ga", 0.3406, 0.6699, 0.6054], ["Ga", 0.3416, 0.1695, 0.6041], ["Ga", 0.5028, 0.5092, 0.6017], ["Ga", 0.6734, 0.8318, 0.6065], ["Ga", 0.5062, 0.0018, 0.6026], ["Ga", 0.6685, 0.3362, 0.6024], ["Ga", 0.8307, 0.6686, 0.6046], ["Ga", 0.8345, 0.1637, 0.6019], ["N", 0.1683, 0.6682, 0.5925], ["N", 0.3362, 0.9983, 0.5905], ["N", 0.174, 0.1667, 0.59], ["N", 0.3315, 0.5035, 0.5895], ["N", 0.5069, 0.8353, 0.5905], ["N", 0.5035, 0.3397, 0.5898], ["N", 0.6699, 0.6707, 0.5885], ["N", 0.833, 0.9983, 0.5889], ["N", 0.6675, 0.1704, 0.5894], ["N", 0.8331, 0.5026, 0.5898], ["N", 0.002, 0.834, 0.5908], ["N", 0.0067, 0.3348, 0.5928], ["Ga", 0.1673, 0.6666, 0.5491], ["Ga", 0.3337, 0.9998, 0.548], ["Ga", 0.1679, 0.1672, 0.5483], ["Ga", 0.3325, 0.5005, 0.5482], ["Ga", 0.5017, 0.8327, 0.5487], ["Ga", 0.5006, 0.3346, 0.548], ["Ga", 0.6674, 0.668, 0.5478], ["Ga", 0.832, 0.9983, 0.5478], ["Ga", 0.6665, 0.1672, 0.5475], ["Ga", 0.8331, 0.5009, 0.5481], ["Ga", 0.9995, 0.8329, 0.5484], ["Ga", 0.0022, 0.3341, 0.5493], ["N", 0.0, 0.5, 0.5344], ["N", 0.1667, 0.8333, 0.5344], ["N", 0.0, 0.0, 0.5344], ["N", 0.1667, 0.3333, 0.5344], ["N", 0.3333, 0.6667, 0.5344], ["N", 0.3333, 0.1667, 0.5344], ["N", 0.5, 0.5, 0.5344], ["N", 0.6667, 0.8333, 0.5344], ["N", 0.5, 0.0, 0.5344], ["N", 0.6667, 0.3333, 0.5344], ["N", 0.8333, 0.6667, 0.5344], ["N", 0.8333, 0.1667, 0.5344], ["Ga", 0.0, 0.5, 0.4922], ["Ga", 0.1667, 0.8333, 0.4922], ["Ga", 0.0, 0.0, 0.4922], ["Ga", 0.1667, 0.3333, 0.4922], ["Ga", 0.3333, 0.6667, 0.4922], ["Ga", 0.3333, 0.1667, 0.4922], ["Ga", 0.5, 0.5, 0.4922], ["Ga", 0.6667, 0.8333, 0.4922], ["Ga", 0.5, 0.0, 0.4922], ["Ga", 0.6667, 0.3333, 0.4922], ["Ga", 0.8333, 0.6667, 0.4922], ["Ga", 0.8333, 0.1667, 0.4922], ["N", 0.1667, 0.6667, 0.4785], ["N", 0.3333, 1.0, 0.4785], ["N", 0.1667, 0.1667, 0.4785], ["N", 0.3333, 0.5, 0.4785], ["N", 0.5, 0.8333, 0.4785], ["N", 0.5, 0.3333, 0.4785], ["N", 0.6667, 0.6667, 0.4785], ["N", 0.8333, 1.0, 0.4785], ["N", 0.6667, 0.1667, 0.4785], ["N", 0.8333, 0.5, 0.4785], ["N", 0.0, 0.8333, 0.4785], ["N", 1.0, 0.3333, 0.4785], ["Ga", 0.1667, 0.6667, 0.4363], ["Ga", 0.3333, 1.0, 0.4363], ["Ga", 0.1667, 0.1667, 0.4363], ["Ga", 0.3333, 0.5, 0.4363], ["Ga", 0.5, 0.8333, 0.4363], ["Ga", 0.5, 0.3333, 0.4363], ["Ga", 0.6667, 0.6667, 0.4363], ["Ga", 0.8333, 1.0, 0.4363], ["Ga", 0.6667, 0.1667, 0.4363], ["Ga", 0.8333, 0.5, 0.4363], ["Ga", 0.0, 0.8333, 0.4363], ["Ga", 1.0, 0.3333, 0.4363], ["N", 0.0, 0.5, 0.4225], ["N", 0.1667, 0.8333, 0.4225], ["N", 0.0, 0.0, 0.4225], ["N", 0.1667, 0.3333, 0.4225], ["N", 0.3333, 0.6667, 0.4225], ["N", 0.3333, 0.1667, 0.4225], ["N", 0.5, 0.5, 0.4225], ["N", 0.6667, 0.8333, 0.4225], ["N", 0.5, 0.0, 0.4225], ["N", 0.6667, 0.3333, 0.4225], ["N", 0.8333, 0.6667, 0.4225], ["N", 0.8333, 0.1667, 0.4225], ["Ga", 0.0, 0.5, 0.3804], ["Ga", 0.1667, 0.8333, 0.3804], ["Ga", 0.0, 0.0, 0.3804], ["Ga", 0.1667, 0.3333, 0.3804], ["Ga", 0.3333, 0.6667, 0.3804], ["Ga", 0.3333, 0.1667, 0.3804], ["Ga", 0.5, 0.5, 0.3804], ["Ga", 0.6667, 0.8333, 0.3804], ["Ga", 0.5, 0.0, 0.3804], ["Ga", 0.6667, 0.3333, 0.3804], ["Ga", 0.8333, 0.6667, 0.3804], ["Ga", 0.8333, 0.1667, 0.3804], ["N", 0.1667, 0.6667, 0.3666], ["N", 0.3333, 1.0, 0.3666], ["N", 0.1667, 0.1667, 0.3666], ["N", 0.3333, 0.5, 0.3666], ["N", 0.5, 0.8333, 0.3666], ["N", 0.5, 0.3333, 0.3666], ["N", 0.6667, 0.6667, 0.3666], ["N", 0.8333, 1.0, 0.3666], ["N", 0.6667, 0.1667, 0.3666], ["N", 0.8333, 0.5, 0.3666], ["N", 0.0, 0.8333, 0.3666], ["N", 1.0, 0.3333, 0.3666], ["H", 0.3333, 1.0, 0.3447], ["H", 0.1667, 0.1667, 0.3447], ["H", 0.3333, 0.5, 0.3447], ["H", 0.5, 0.8333, 0.3447], ["H", 0.6667, 0.6667, 0.3447], ["H", 0.6667, 0.1667, 0.3447], ["H", 0.8333, 0.5, 0.3447], ["H", 0.0, 0.8333, 0.3447], ["H", 1.0, 0.3333, 0.3447], ["Ga", 0.0008, 0.4996, 0.9995], ["Ga", 0.1655, 0.8394, 0.0007], ["Ga", 0.9941, 0.9996, 0.9998], ["Ga", 0.1686, 0.3361, 0.0007], ["Ga", 0.3323, 0.6689, 0.0036], ["Ga", 0.3321, 0.1668, 0.0023], ["Ga", 0.5002, 0.4935, 0.0005], ["Ga", 0.6594, 0.8303, 0.9991], ["Ga", 0.4965, 0.9974, 0.0015], ["Ga", 0.6628, 0.3252, 0.9975], ["Ga", 0.8292, 0.6647, 0.9994], ["Ga", 0.8364, 0.1625, 0.9983], ["N", 0.1643, 0.6711, 0.0137], ["N", 0.331, 0.9992, 0.0152], ["N", 0.1632, 0.169, 0.014], ["N", 0.3339, 0.5009, 0.014], ["N", 0.4973, 0.8316, 0.0158], ["N", 0.5023, 0.3286, 0.0149], ["N", 0.6624, 0.6646, 0.0133], ["N", 0.8262, 0.9935, 0.0141], ["N", 0.6691, 0.1627, 0.0129], ["N", 0.8312, 0.4958, 0.0118], ["N", 0.9964, 0.8329, 0.0134], ["N", 0.0016, 0.3344, 0.0134], ["Ga", 0.1658, 0.6676, 0.0561], ["Ga", 0.3332, 0.9996, 0.0566], ["Ga", 0.1657, 0.167, 0.056], ["Ga", 0.3337, 0.4996, 0.0562], ["Ga", 0.5008, 0.8338, 0.0568], ["Ga", 0.5012, 0.3327, 0.0561], ["Ga", 0.666, 0.6671, 0.0554], ["Ga", 0.8318, 0.9991, 0.0556], ["Ga", 0.6677, 0.1666, 0.0551], ["Ga", 0.8324, 0.4988, 0.0548], ["Ga", 0.999, 0.8333, 0.0556], ["Ga", 0.9999, 0.333, 0.0556], ["N", 0.0, 0.5, 0.0697], ["N", 0.1667, 0.8333, 0.0697], ["N", 0.0, 0.0, 0.0697], ["N", 0.1667, 0.3333, 0.0697], ["N", 0.3333, 0.6667, 0.0697], ["N", 0.3333, 0.1667, 0.0697], ["N", 0.5, 0.5, 0.0697], ["N", 0.6667, 0.8333, 0.0697], ["N", 0.5, 0.0, 0.0697], ["N", 0.6667, 0.3333, 0.0697], ["N", 0.8333, 0.6667, 0.0697], ["N", 0.8333, 0.1667, 0.0697], ["Ga", 0.0, 0.5, 0.1118], ["Ga", 0.1667, 0.8333, 0.1118], ["Ga", 0.0, 0.0, 0.1118], ["Ga", 0.1667, 0.3333, 0.1118], ["Ga", 0.3333, 0.6667, 0.1118], ["Ga", 0.3333, 0.1667, 0.1118], ["Ga", 0.5, 0.5, 0.1118], ["Ga", 0.6667, 0.8333, 0.1118], ["Ga", 0.5, 0.0, 0.1118], ["Ga", 0.6667, 0.3333, 0.1118], ["Ga", 0.8333, 0.6667, 0.1118], ["Ga", 0.8333, 0.1667, 0.1118], ["N", 0.1667, 0.6667, 0.1256], ["N", 0.3333, 1.0, 0.1256], ["N", 0.1667, 0.1667, 0.1256], ["N", 0.3333, 0.5, 0.1256], ["N", 0.5, 0.8333, 0.1256], ["N", 0.5, 0.3333, 0.1256], ["N", 0.6667, 0.6667, 0.1256], ["N", 0.8333, 1.0, 0.1256], ["N", 0.6667, 0.1667, 0.1256], ["N", 0.8333, 0.5, 0.1256], ["N", 0.0, 0.8333, 0.1256], ["N", 1.0, 0.3333, 0.1256], ["Ga", 0.1667, 0.6667, 0.1677], ["Ga", 0.3333, 1.0, 0.1677], ["Ga", 0.1667, 0.1667, 0.1677], ["Ga", 0.3333, 0.5, 0.1677], ["Ga", 0.5, 0.8333, 0.1677], ["Ga", 0.5, 0.3333, 0.1677], ["Ga", 0.6667, 0.6667, 0.1677], ["Ga", 0.8333, 1.0, 0.1677], ["Ga", 0.6667, 0.1667, 0.1677], ["Ga", 0.8333, 0.5, 0.1677], ["Ga", 0.0, 0.8333, 0.1677], ["Ga", 1.0, 0.3333, 0.1677], ["N", 0.0, 0.5, 0.1815], ["N", 0.1667, 0.8333, 0.1815], ["N", 0.0, 0.0, 0.1815], ["N", 0.1667, 0.3333, 0.1815], ["N", 0.3333, 0.6667, 0.1815], ["N", 0.3333, 0.1667, 0.1815], ["N", 0.5, 0.5, 0.1815], ["N", 0.6667, 0.8333, 0.1815], ["N", 0.5, 0.0, 0.1815], ["N", 0.6667, 0.3333, 0.1815], ["N", 0.8333, 0.6667, 0.1815], ["N", 0.8333, 0.1667, 0.1815], ["Ga", 0.0, 0.5, 0.2237], ["Ga", 0.1667, 0.8333, 0.2237], ["Ga", 0.0, 0.0, 0.2237], ["Ga", 0.1667, 0.3333, 0.2237], ["Ga", 0.3333, 0.6667, 0.2237], ["Ga", 0.3333, 0.1667, 0.2237], ["Ga", 0.5, 0.5, 0.2237], ["Ga", 0.6667, 0.8333, 0.2237], ["Ga", 0.5, 0.0, 0.2237], ["Ga", 0.6667, 0.3333, 0.2237], ["Ga", 0.8333, 0.6667, 0.2237], ["Ga", 0.8333, 0.1667, 0.2237], ["N", 0.1667, 0.6667, 0.2374], ["N", 0.3333, 1.0, 0.2374], ["N", 0.1667, 0.1667, 0.2374], ["N", 0.3333, 0.5, 0.2374], ["N", 0.5, 0.8333, 0.2374], ["N", 0.5, 0.3333, 0.2374], ["N", 0.6667, 0.6667, 0.2374], ["N", 0.8333, 1.0, 0.2374], ["N", 0.6667, 0.1667, 0.2374], ["N", 0.8333, 0.5, 0.2374], ["N", 0.0, 0.8333, 0.2374], ["N", 1.0, 0.3333, 0.2374], ["H", 0.3333, 1.0, 0.2594], ["H", 0.1667, 0.1667, 0.2594], ["H", 0.3333, 0.5, 0.2594], ["H", 0.5, 0.8333, 0.2594], ["H", 0.6667, 0.6667, 0.2594], ["H", 0.6667, 0.1667, 0.2594], ["H", 0.8333, 0.5, 0.2594], ["H", 0.0, 0.8333, 0.2594], ["H", 1.0, 0.3333, 0.2594], ["O", 0.318, 0.9956, 0.8317], ["Si", 0.4949, 0.319, 0.741], ["O", 0.9368, 0.6182, 0.8361], ["O", 0.4456, 0.9445, 0.9641], ["O", 0.6362, 0.1195, 0.924], ["O", 0.2823, 0.8578, 0.6528], ["O", 0.9222, 0.3947, 0.8297], ["B", 0.2383, 0.941, 0.665], ["O", 0.8206, 0.7496, 0.8286], ["O", 0.5437, 0.0466, 0.7308], ["Si", 0.1894, 0.5323, 0.9463], ["B", 0.6826, 0.1217, 0.8969], ["B", 0.5955, 0.2111, 0.9352], ["O", 0.1586, 0.4542, 0.8643], ["O", 0.5978, 0.4667, 0.7255], ["O", 0.8095, 0.6816, 0.643], ["B", 0.1188, 0.7499, 0.7737], ["O", 0.6525, 0.2824, 0.9596], ["O", 0.9614, 0.7121, 0.9249], ["O", 0.0576, 0.2092, 0.8729], ["Si", 0.3343, 0.4597, 0.8168], ["B", 0.5218, 0.2849, 0.6531], ["B", 0.8767, 0.3552, 0.7512], ["B", 0.8246, 0.2012, 0.6925], ["O", 0.9525, 0.5145, 0.6424], ["O", 0.833, 0.0925, 0.763], ["O", 0.6981, 0.0164, 0.8861], ["B", 0.3162, 0.3897, 0.7608], ["O", 0.224, 0.0314, 0.9191], ["B", 0.5688, 0.502, 0.8447], ["O", 0.6716, 0.3396, 0.6464], ["O", 0.7651, 0.2606, 0.7345], ["O", 0.4251, 0.8689, 0.8132], ["O", 0.1423, 0.9508, 0.6478], ["O", 0.6894, 0.8147, 0.6456], ["O", 0.9959, 0.7516, 0.7722], ["Si", 0.319, 0.8172, 0.8964], ["B", 0.9907, 0.2075, 0.8982], ["Si", 0.8256, 0.0263, 0.7315], ["O", 0.363, 0.613, 0.8257], ["B", 0.7262, 0.7228, 0.6572], ["Si", 0.4154, 0.8355, 0.6617], ["B", 0.824, 0.6569, 0.9339], ["O", 0.447, 0.8231, 0.9149], ["O", 0.7248, 0.6061, 0.9125], ["O", 0.2105, 0.8359, 0.7941], ["O", 0.6852, 0.1005, 0.684], ["B", 0.1252, 0.5611, 0.7388], ["O", 0.6699, 0.7933, 0.895], ["B", 0.0318, 0.9866, 0.715], ["B", 0.6248, 0.1781, 0.7414], ["O", 0.1965, 0.7781, 0.9196], ["B", 0.8748, 0.7207, 0.7583], ["O", 0.5438, 0.8253, 0.8576], ["O", 0.291, 0.1274, 0.9648], ["O", 0.8971, 0.153, 0.7078], ["O", 0.4766, 0.3518, 0.6702], ["O", 0.7915, 0.139, 0.6396], ["B", 0.3453, 0.0355, 0.8596], ["Si", 0.3843, 0.4283, 0.6606], ["B", 0.0415, 0.9828, 0.6587], ["O", 0.1627, 0.0489, 0.7266], ["O", 0.9979, 0.4407, 0.7375], ["O", 0.2549, 0.6901, 0.8735], ["O", 0.7734, 0.7337, 0.7728], ["O", 0.3164, 0.3023, 0.9136], ["B", 0.8975, 0.3205, 0.8051], ["O", 0.4645, 0.4214, 0.9643], ["B", 0.0933, 0.7837, 0.9336], ["O", 0.9849, 0.1196, 0.9189], ["O", 0.3448, 0.1513, 0.8705], ["O", 0.2462, 0.3228, 0.6421], ["Si", 0.8308, 0.4286, 0.6649], ["O", 0.665, 0.9207, 0.7226], ["B", 0.8642, 0.3383, 0.8854], ["O", 0.1418, 0.8749, 0.9587], ["O", 0.2135, 0.3252, 0.834], ["Si", 0.7312, 0.5848, 0.7073], ["B", 0.2825, 0.0859, 0.7116], ["B", 0.8729, 0.0899, 0.7907], ["O", 0.2277, 0.4082, 0.9553], ["O", 0.437, 0.1695, 0.6377], ["O", 0.728, 0.2425, 0.8805], ["O", 0.4986, 0.2256, 0.9193], ["O", 0.6082, 0.8262, 0.9609], ["O", 0.4613, 0.8632, 0.6947], ["B", 0.9243, 0.4961, 0.8466], ["B", 0.3172, 0.8965, 0.8132], ["O", 0.4995, 0.5435, 0.6396], ["Si", 0.4867, 0.7741, 0.8255], ["O", 0.6957, 0.5095, 0.8415], ["O", 0.0532, 0.5154, 0.9612], ["O", 0.2856, 0.0004, 0.6906], ["O", 0.9832, 0.0295, 0.6404], ["B", 0.1999, 0.5566, 0.8834], ["O", 0.28, 0.4414, 0.7835], ["O", 0.8533, 0.6762, 0.7305], ["O", 0.1961, 0.5329, 0.9124], ["O", 0.8944, 0.1699, 0.9613], ["O", 0.3295, 0.6731, 0.9611], ["O", 0.9396, 0.2968, 0.902], ["O", 0.2698, 0.3863, 0.7334], ["O", 0.375, 0.9603, 0.8794], ["O", 0.9073, 0.2022, 0.8081], ["O", 0.7884, 0.6464, 0.9616], ["B", 0.6351, 0.8776, 0.88], ["O", 0.8786, 0.3295, 0.6812], ["O", 0.0051, 0.9571, 0.6868], ["O", 0.6951, 0.6791, 0.6862], ["O", 0.9235, 0.9572, 0.7331], ["O", 0.5445, 0.9765, 0.6437], ["O", 0.4801, 0.4594, 0.8219], ["O", 0.984, 0.0092, 0.961], ["O", 0.4004, 0.2054, 0.7169], ["B", 0.2184, 0.0176, 0.9483], ["Si", 0.7718, 0.8113, 0.8024], ["B", 0.2763, 0.4816, 0.7136], ["O", 0.465, 0.5695, 0.9212], ["B", 0.8187, 0.6281, 0.8353], ["B", 0.678, 0.0713, 0.6552], ["Si", 0.6008, 0.6271, 0.8999], ["O", 0.5698, 0.2438, 0.757], ["O", 0.3714, 0.6958, 0.6445], ["B", 0.1405, 0.3259, 0.8574], ["Si", 0.3739, 0.4219, 0.9381], ["O", 0.919, 0.4734, 0.8757], ["O", 0.4044, 0.3394, 0.7655], ["O", 0.615, 0.7874, 0.8061], ["Si", 0.473, 0.829, 0.9493], ["O", 0.8768, 0.9784, 0.8019], ["O", 0.1536, 0.6726, 0.7559], ["O", 0.5352, 0.5393, 0.8702], ["O", 0.3387, 0.4877, 0.6878], ["B", 0.5662, 0.9547, 0.7138], ["O", 0.2273, 0.5702, 0.7202], ["B", 0.9493, 0.0987, 0.9477], ["O", 0.7985, 0.5069, 0.6897], ["O", 0.8645, 0.3622, 0.7803], ["Si", 0.349, 0.1783, 0.9053]]}, "definitions": "The barrier for holes is the channel's valence edge less the insulator's, and that for electrons is the insulator's conduction edge less the channel's. By our own rule, the glass's valence edge passes over one filled level for every 20 anions, which in oxides usually puts it 0.2 to 0.7 eV under the highest, and with nitrogen can put it further. Its conduction edge passes over up to as many empty levels that are spread over fewer than ten atoms.", "run_times": ["r²SCAN and HSE06 on the channel's crystal (4 atoms): 11 s on 16 vCPUs (Intel Xeon).", "melt, quench and vibrations of the glass with PET-MAD, 6 runs (122 atoms): 3,796 to 4,009 s each on 4 vCPUs (AMD EPYC).", "r²SCAN relaxation of the glass in the DFT code, 6 runs (122 atoms): 417 to 1,192 s each on 16 vCPUs (AMD EPYC, Intel Xeon).", "levels of the glass in the DFT code, once with HSE06 and twice with dielectric-dependent PBE0, 6 runs (122 atoms): 204 to 392 s each on 16 vCPUs (AMD EPYC).", "melt and quench of the insulator on the channel with PET-MAD, 10 runs (307 atoms): 1,532 to 2,630 s each on 16 vCPUs (AMD EPYC).", "r²SCAN relaxation of the stack in the DFT code, 10 runs (397 atoms): 406 to 893 s each on 16 vCPUs (AMD EPYC, Intel Xeon)."]}